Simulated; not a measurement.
{"formula": "V4O7", "space_group": "P-1", "property": "magnetic ground state among collinear orders", "method": {"name": "r²SCAN", "program": "dft", "known_error": "On oxides and halides that come out as metals without a U in our tests, it told rightly whether a magnet has a net moment or is an antiferromagnet in 25 of 44, and gave moments to 32 of 38 that have no magnetic order."}, "notes": ["The moments are spins alone, and a site's is that within a sphere whose radius is about 0.4 of its atom's shortest bond.", "A label such as V1 counts that element's sites, in the structure's order.", "The polarisation is averaged over about 0.1 eV.", "Without a U, r²SCAN can turn an insulating oxide or halide with moments into a metal.", "r²SCAN can give a metal moments that are too large, or that the real one lacks, and can choose the wrong order."], "caution": "Some of these results are doubtful; see the notes after them.", "structure": {"cell": {"a": 5.543, "b": 6.769, "c": 6.972, "alpha": 64.39, "beta": 70.29, "gamma": 75.18}, "sites": [["V", "2i", 0.191, 0.0973, 0.2554], ["V", "2i", 0.1852, 0.0934, 0.7586], ["V", "2i", 0.2816, 0.6263, 0.5871], ["V", "2i", 0.2856, 0.6232, 0.0848], ["O", "2i", 0.0247, 0.1719, 0.0203], ["O", "2i", 0.083, 0.3872, 0.2572], ["O", "2i", 0.1736, 0.776, 0.2975], ["O", "2i", 0.204, 0.9459, 0.5649], ["O", "2i", 0.3534, 0.3322, 0.5921], ["O", "2i", 0.402, 0.5329, 0.8384], ["O", "2i", 0.4748, 0.8958, 0.8619]], "relaxed_in": "r²SCAN", "starting_structure": "a measured one from the Crystallography Open Database"}, "values": {"magnetic_order": "ferromagnetic", "kind_of_order_is_decided_in_this_method": true, "net_moment_μB_per_formula_unit": 6.0, "magnetisation_T": 0.64, "site_moments_μB": {"V1": 0.99, "V2": 1.18, "V3": 1.29, "V4": 1.26, "O2": -0.08, "O5": -0.1, "O6": -0.1, "O7": -0.09}, "spin_polarisation_at_fermi_level_percent": 100, "whole_band_gap_of_the_insulating_spin_eV": 3.6, "list_of_orders": [{"order": "parallel spins", "energy_meV_per_magnetic_atom": 0}, {"order": "spins opposed in none of the V4–V4 pairs at 2.76 Å, none of the V1–V2 pairs at 2.77 Å, all of the V3–V3 pairs at 2.82 Å, none of the V1–V3 pairs at 2.98 Å, none of the V1–V2 pairs at 3.35 Å, none of the V2–V3 pairs at 3.40 Å and none of the V3–V4 pairs at 3.48 Å", "energy_meV_per_magnetic_atom": 34}, {"order": "spins opposed in none of the V4–V4 pairs at 2.76 Å, all of the V1–V2 pairs at 2.77 Å, none of the V3–V3 pairs at 2.82 Å, none of the V1–V3 pairs at 2.98 Å, all of the V1–V2 pairs at 3.35 Å, none of the V2–V3 pairs at 3.40 Å and none of the V3–V4 pairs at 3.48 Å", "energy_meV_per_magnetic_atom": 35}, {"order": "spins opposed in all of the V4–V4 pairs at 2.76 Å, none of the V1–V2 pairs at 2.77 Å, none of the V3–V3 pairs at 2.82 Å, none of the V1–V3 pairs at 2.98 Å, none of the V1–V2 pairs at 3.35 Å, none of the V2–V3 pairs at 3.40 Å and half of the V3–V4 pairs at 3.48 Å", "energy_meV_per_magnetic_atom": 50}]}, "measured": ["The measured magnetic order is antiferromagnetic (quoted by Hu et al., Chemical Reviews, 2023).", "A real order can be non-collinear, or repeat over a longer distance than any of the few arrangements that are calculated."], "ground_state": {"method": "r²SCAN", "program": "dft", "energy_above_hull_meV_per_atom": 0}, "notes_on_the_results": {"notes": ["By their coarse meshes of k-points, the list's energies can be several meV off.", "Learned potentials relaxed some other structures of this formula and put them higher, and DFT didn't calculate them, so one may still be lower.", "This is the lowest state found from 46 collinear starts. The list's distances and energies, per V, are from rougher runs with fewer k-points, on the structure relaxed from parallel spins. With the two compared states relaxed and with the full k-points, the best other state of short period lies 28 meV per V higher. An order that turns over less often, as with two layers up and two down, lies closer to parallel spins, at +21 meV per V with the full k-points, but isn't counted as the best other state. The list leaves out further states, from +39 up.", "It is a half-metal, with its gap in the minority spin."]}}